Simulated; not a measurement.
{"formula": "LaNi3Pt2", "space_group": "Cmmm", "property": "magnetic moments under pressure", "method": {"name": "r²SCAN, from cells of slightly less and more volume with the shape and atoms relaxed, at 0 K", "program": "dft", "known_error": "In our tests of r²SCAN on three strongly magnetic metals, the net moment's fall with pressure was within 12% of the measured one in two of them, but three times too small in YFe₂, and in 29 crystals whose d ln m/d ln V was 1 or more, another meta-GGA found no magnetic order in half, and typically differed by a factor of two in the rest."}, "notes": ["The values leave out spin–orbit coupling.", "The remaining notes are on the crystal's structure and ground state.", "r²SCAN can give a metal moments that are too large, or that the real one lacks, and can choose the wrong order."], "values": {"log_moment_slope_with_log_volume": 1.8, "hydrostatic_bulk_modulus_GPa": 167}, "structure": {"cell": {"a": 5.412, "b": 8.687, "c": 4.047}, "sites": [["La", "2a", 0, 0, 0], ["Ni", "2c", 0.5, 0, 0.5], ["Ni", "4i", 0, 0.3488, 0], ["Pt", "4f", 0.25, 0.25, 0.5]], "relaxed_in": "r²SCAN", "starting_structure": "a guess, made by putting other elements into another crystal's structure, and relaxing or resizing it with learned potentials"}, "ground_state": {"method": "r²SCAN", "program": "dft", "energy_above_hull_meV_per_atom": 0, "magnetic_order": "ferromagnetic"}, "notes_on_the_results": {"notes": ["With 2% less and more volume (steps of 0.02 in ln V), and the shape and atoms relaxed, in the same magnetic order, the pressure changes by +3.49 and −3.18 GPa, which is a bulk modulus of 167 GPa. Each 1% of volume changes a by 0.34%, b by 0.38% and c by 0.29%.", "The integral of the spin density's size, which is 0.40 μB per atom, changes by −3.83% when squeezed and by +3.38% when stretched, so d ln m/d ln V is 1.80. The net moment changes by −0.055 and +0.047 μB per formula unit."]}, "run_times": {"this_property": ["r²SCAN relaxation in a fixed cell, 6 runs (6 atoms, 864 k-points, spin-polarised): from 12 s (1 step) to 27 s (3 steps) on 16 vCPUs (AMD EPYC), summing to 2.0 min."]}}